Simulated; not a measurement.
{"formula": "Na2MgSnBr6", "space_group": "R3", "property": "refractive index and optical absorption", "method": {"name": "r²SCAN+rVV10 by independent particles, moved to HSE06's gap, without excitons, local fields, phonons or spin–orbit coupling", "program": "dft", "known_error": "In our tests on 54 crystals with direct gaps over 1.2 eV, it missed the refractive index measured below the gap by 3% on average, while Abbe numbers were about a quarter too high, and absorption near the edge was often only half the measured."}, "notes": ["The onsets share the error of HSE06's gap. In our tests on 31 oxides and halides of Zn, Cd, Ga, In, Ge, Sn or Sb, HSE06's gap was nearly always narrower than the measured one, by 0.55 eV on average.", "Coordinates of k are in the reciprocal axes of the conventional cell.", "The remaining notes are on the crystal's structure and ground state.", "The gap of a halide in r²SCAN+rVV10 is typically 25 to 35% too narrow, by our tests."], "caution": "Some of these results are doubtful; see the notes after them.", "values": {"refractive_index_at_long_wavelengths": 1.97, "electronic_permittivity": 3.86, "refractive_index_at_589_nm": 2.05, "birefringence_at_long_wavelengths": 0.004, "birefringence_at_589_nm": 0.003, "abbe_number": 16, "onset_of_direct_absorption_at_1_per_μm_eV": 4.01, "onset_above_band_gap_eV": 0.13, "onset_of_direct_absorption_at_10_per_μm_eV": 4.08, "direct_absorption_at_589_nm_per_μm": 0, "efficiency_of_an_ideal_solar_cell_0.5_μm_thick_by_direct_absorption_percent": 0.0}, "structure": {"cell": {"a": 7.197, "c": 19.461}, "sites": [["Na", "3a", 0, 0, 0], ["Na", "3a", 0, 0, 0.492], ["Mg", "3a", 0, 0, 0.6886], ["Sn", "3a", 0, 0, 0.1927], ["Br", "9b", 0.0092, 0.364, 0.4265], ["Br", "9b", 0.039, 0.6713, 0.2672]], "relaxed_in": "r²SCAN+rVV10", "starting_structure": "a calculated one from the Alexandria database"}, "ground_state": {"method": "r²SCAN+rVV10", "program": "dft", "energy_above_hull_meV_per_atom": 46, "magnetic_order": "none"}, "notes_on_the_results": {"notes": ["Every transition is moved up by 0.45 eV, which makes the least direct gap 4.01 eV, as in HSE06. The band gap in HSE06 is 3.88 eV, and without phonons nothing is absorbed between the two.", "The transition across r²SCAN+rVV10's least direct gap, at the zone-boundary point k = (0, 0, 1.5), is allowed: its Kane energy 2|p|²/m is 1.37 eV, as a mean over polarisations (0.00 across c and 4.1 along c).", "The polarisations' onsets lie close together: their spread, from where one reaches 1 per μm to where all do, is 0.03 eV.", "Up to 11 eV, the mean ε₂, smoothed by 0.1 eV, has peaks of 5.6 at 4.6 eV, 5.3 at 6.1 eV and 5.4 at 9.4 eV.", "Spin–orbit coupling, which is left out, narrows the least direct gap by 0.06 eV, and may move the onsets by as much."]}, "run_times": {"this_property": ["HSE06 single point with band energies (10 atoms, 25 k-points, bands at 4 k-points): 35 s on 16 vCPUs (Intel Xeon).", "r²SCAN+rVV10 single point with independent-particle optics (10 atoms, 4×4×4 k-mesh, 94 bands, k·p interpolation between the k-points): 69 s on 4 vCPUs (Intel Xeon).", "r²SCAN+rVV10 single point with independent-particle optics (10 atoms, 4×4×4 k-mesh, 1 k-point for the optics, 26 empty bands): 68 s on 4 vCPUs (Intel Xeon).", "Together these used 18 vCPU-minutes."]}}